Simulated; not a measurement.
{"formula": "K3NO4", "space_group": "Pnma", "property": "refractive index and optical absorption", "method": {"name": "r²SCAN by independent particles, moved to HSE06's gap, without excitons, local fields, phonons or spin–orbit coupling", "program": "dft", "known_error": "In our tests on 54 crystals with direct gaps over 1.2 eV, it missed the refractive index measured below the gap by 3% on average, while Abbe numbers were about a quarter too high, and absorption near the edge was often only half the measured."}, "notes": ["The remaining notes are on the crystal's structure and ground state.", "The gap in r²SCAN is typically 20 to 30% too narrow, by our tests."], "structure": {"cell": {"a": 10.86, "b": 7.934, "c": 5.679}, "sites": [["K", "4c", 0.0685, 0.25, 0.1252], ["K", "8d", 0.1435, 0.0081, 0.6761], ["N", "4c", 0.384, 0.25, 0.7874], ["O", "4c", 0.2728, 0.25, 0.9074], ["O", "4c", 0.4797, 0.25, 0.9505], ["O", "8d", 0.1077, 0.6062, 0.1497]], "relaxed_in": "r²SCAN", "starting_structure": "a measured one from the Crystallography Open Database"}, "values": {"refractive_index_at_long_wavelengths": 1.58, "electronic_permittivity": 2.49, "refractive_index_at_589_nm": 1.59, "birefringence_at_long_wavelengths": 0.003, "birefringence_at_589_nm": 0.004, "abbe_number": 64, "onset_of_direct_absorption_at_1_per_μm_eV": 6.37, "onset_above_band_gap_eV": 0.74, "onset_of_direct_absorption_at_10_per_μm_eV": 6.98, "direct_absorption_at_589_nm_per_μm": 0, "efficiency_of_an_ideal_solar_cell_0.5_μm_thick_by_direct_absorption_percent": 0.0}, "ground_state": {"method": "r²SCAN", "program": "dft", "energy_above_hull_meV_per_atom": 0, "magnetic_order": "none"}, "notes_on_the_results": {"notes": ["Every transition is moved up by 1.16 eV, which makes the least direct gap 5.63 eV, as in HSE06. That is also its band gap.", "The transition across r²SCAN's least direct gap, at Γ, is forbidden or nearly so: its Kane energy 2|p|²/m is under 0.01 eV. The first transition at that point whose mean Kane energy is 1 eV or more lies 1.33 eV higher.", "Direct absorption that is under 1 per μm, but can still matter in a thick piece, begins at the least direct gap of 5.63 eV.", "Some polarisation reaches 1 per μm at 6.29 eV, and at 6.47 eV all of them do, a spread of 0.18 eV. By axis, it is first reached at 6.47 eV along a, 6.29 eV along b and 6.43 eV along c.", "Up to 13 eV, the mean ε₂, smoothed, has peaks of 0.57 at 7.1 eV, 1.6 at 8.3 eV and 2.5 at 9.4 eV.", "The onsets share the error of HSE06's gap. In our tests on crystals other than halides to which it gave 4 to 6 eV, HSE06 missed 14 measured band gaps by 0.4 eV on average, nearly always too narrow, and 28 edges of absorption by as much, either way."]}, "run_times": {"this_property": ["HSE06 single point with band energies (32 atoms, 18 k-points, bands at 6 k-points): 37 s on 16 vCPUs (AMD EPYC).", "r²SCAN single point with independent-particle optics, 2 runs (32 atoms, 36 k-points): 52 s (1 k-point for the optics, 58 empty bands) and 18 min (102 empty bands) on 4 vCPUs (AMD EPYC).", "Together these used 87 vCPU-minutes."]}}